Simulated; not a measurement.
{"formula": "CaAcBiTe", "space_group": "R3m", "property": "refractive index and optical absorption", "method": {"name": "r²SCAN+rVV10 by independent particles, moved to HSE06's gap, without excitons, local fields, phonons or spin–orbit coupling", "program": "dft", "known_error": "In our tests on 54 crystals with direct gaps over 1.2 eV, it missed the refractive index measured below the gap by 3% on average, while Abbe numbers were about a quarter too high, and absorption near the edge was often only half the measured."}, "notes": ["If p, d or f levels of Bi and Te form a band edge, spin–orbit coupling mixes them, which can shrink the spread between polarisations.", "The onsets share the error of HSE06's gap. In our tests on 56 compounds of Tl, Pb or Bi, HSE06 without spin–orbit coupling missed the measured gap by 0.5 eV on average, and was usually too wide.", "Coordinates of k are in the reciprocal axes of the conventional cell.", "The remaining notes are on the crystal's structure and ground state.", "The ground state's two gaps alone don't show whether spin–orbit coupling has inverted the bands.", "Without spin–orbit coupling, the gap in r²SCAN+rVV10 of a compound of Pb, Bi or Po can be far wider than the real one, as it is in PbTe and Bi₂Te₃.", "With spin–orbit coupling a gap in r²SCAN+rVV10 is usually too narrow, unless the bands are inverted, so it needn't be nearer the real one than the gap without."], "caution": "Some of these results are doubtful; see the notes after them.", "structure": {"cell": {"a": 4.73, "c": 22.679}, "sites": [["Ca", "3a", 0, 0, 0], ["Ac", "3a", 0, 0, 0.4941], ["Bi", "3a", 0, 0, 0.7434], ["Te", "3a", 0, 0, 0.2517]], "relaxed_in": "r²SCAN+rVV10", "starting_structure": "a calculated one from the Alexandria database"}, "values": {"refractive_index_at_long_wavelengths": 3.08, "electronic_permittivity": 9.51, "refractive_index_at_589_nm": 3.56, "refractive_index_at_589_nm_by_polarisation": {"across c": 3.56, "along c": 3.55}, "birefringence_at_long_wavelengths": 0.059, "birefringence_at_589_nm": 0.006, "abbe_number": null, "onset_of_direct_absorption_at_1_per_μm_eV": 1.45, "onset_above_band_gap_eV": 0.65, "onset_of_direct_absorption_at_10_per_μm_eV": 1.7, "direct_absorption_at_589_nm_per_μm": 18, "efficiency_of_an_ideal_solar_cell_0.5_μm_thick_by_direct_absorption_percent": 14.0}, "ground_state": {"method": "r²SCAN+rVV10", "program": "dft", "energy_above_hull_meV_per_atom": 70, "magnetic_order": "none"}, "notes_on_the_results": {"notes": ["Every transition is moved up by 0.25 eV, which makes the least direct gap 1.45 eV, as in HSE06. The band gap in HSE06 is 0.80 eV, and without phonons nothing is absorbed between the two.", "The transition across r²SCAN+rVV10's least direct gap, at the zone-boundary point k = (0, 0.5, 1), is allowed: its Kane energy 2|p|²/m is 1.05 eV, as a mean over polarisations (1.6 across c and 0.00 along c). Another strong transition lies only 0.15 eV higher, and isn't counted.", "Some polarisation reaches 1 per μm at 1.45 eV, and at 1.56 eV all of them do, a spread of 0.11 eV. By axis, it is first reached at 1.45 eV across c and 1.56 eV along c.", "Up to 8 eV, the mean ε₂, smoothed by 0.1 eV, has peaks of 8.9 at 2.5 eV and 12 at 4.7 eV.", "Light of 589 nm lies above the direct gap, so the index there is the real part of a complex one, which we haven't tested and which can change fast with the wavelength. The mean index doesn't rise from 656 nm to 486, where it is 3.61 and 3.28, so it has no Abbe number.", "Sunlight (AM1.5G) offers 54.5 mA/cm² above the band gap of 0.80 eV, of which a film 500 nm thick on a mirror, with no reflection at its front, absorbs 30.5 by direct transitions. With only the radiative loss of a perfect absorber with that gap, a film's efficiency would be 14.0%. With so indirect a gap a real film also absorbs with a phonon's help, as silicon does, and could be far more efficient.", "Spin–orbit coupling, which is left out, narrows the least direct gap by 0.43 eV, and may move the onsets by as much. A solar cell's efficiency could be far from this one."]}, "run_times": {"this_property": ["HSE06 single point with band energies (4 atoms, 108 k-points, bands at 1 k-point): 18 s on 16 vCPUs (Intel Xeon).", "r²SCAN+rVV10 single point with independent-particle optics, 2 runs (4 atoms, 256 k-points): 33 s (1 k-point for the optics, 25 empty bands) and 12 min (43 empty bands, k·p interpolation between the k-points) on 4 vCPUs (Intel Xeon).", "Together these used 56 vCPU-minutes."]}}